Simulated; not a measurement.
{"film": "amorphous Ga₂O₃", "defect": "one added H", "method": "Plane-wave PAW DFT in VASP 6.6.1, with the potentials In_d, Ga_d_GW, Zn, O and H, at 450 eV, in a periodic amorphous cell of about 72 metal atoms, made self-consistent at the one k-point (¼, ¼, ¼). Each run begins with a rough one in PBEsol, which in a charged cell gives a BRMIX warning, as it starts from neutral atoms. Every run is a single point at a structure that r²SCAN relaxed in our DFT code, in a cell that a learned potential had quenched. A defect's structure is a minimum from a search about one site. It needn't be the lowest there, nor its charge the stable one. The cell has one defect for about 100 O, and a uniform background cancels any charge. Its O are matched to the perfect film's by the least movement, which also names any vacant site, and a distance from the defect is from the nearest of that site and its H. r²SCAN and LAK are meta-GGAs, and HSE06 is a screened hybrid. A shift is a core electron's binding energy, as XPS sees it, less its element's mean in the perfect cell. An initial-state shift has no hole, and is that of the depth of r²SCAN's 1s level, for the metals too. A shift with the hole comes from the cost in total energy of taking an electron from one atom's O 1s, In 3d, Ga 2p or Zn 2p shell and out of the cell, while the valence electrons relax, without spin, and the atoms and the other core electrons are held. That cost less the 1s level's depth is set against its mean over eight O, or two atoms of that metal, drawn at random from the perfect cell, and the difference is added to the initial-state shift. A defect's cell is aligned with the perfect one on the levels of the half of the atoms that lie furthest from the defect. The atoms described are any hydroxyl's O, the nearest metal to any H on metal and, where electrons are trapped, the nearby metal or pair of metals whose spheres gain most s electrons in r²SCAN. Beside an H, those must also match the metals that hold the electrons in our DFT code. If that leaves no O or no metal, the most changed one is added, which is that within 4 Å whose 1s level the defect moves most, up or down. In, Ga and Zn count as bonded to O within 2.65, 2.35 and 2.5 Å, and to H within 2.45, 2.2 and 2.25, and H to O within 1.3.", "film's_making": "The film is modelled by 8 cubic, periodic and stoichiometric cells of 180 atoms, with no surface and no hydrogen of their own. A learned potential cooled each from a melt, at 10 K/ps from 1,900 to 700 K, at no pressure. r²SCAN relaxed the cells to zero pressure, though a cube keeps a shear stress of about 1 GPa, and aged them: it put a vacancy (neutral, and +2) or a proton at each O, or a hydride beside each metal atom, relaxed, undid that and relaxed again, and kept any form that was over 0.04 eV lower with no O–O or metal–metal bond. A wider search can still find lower ones. A sputtered or ALD film isn't made so, and its structure may differ.", "known_errors": "An initial-state shift can have the wrong sign beside a defect: in our first 450 or so defects, r²SCAN's hole added 0.4 to 1.0 eV at a hydroxyl, and took 0.3 to 1.0 eV from a metal with trapped electrons, 0.2 ± 0.1 from a hydride's metal and 0.1 ± 0.2 from an O beside a vacancy. Beside a charged defect that was alone, with no free carriers, the shifts would be roughly 0.2 eV higher for each positive charge and lower for each negative one, which can be 100% of them, and that isn't added. The few drawn atoms leave the zero of the shifts with a hole unsure by about 0.04 eV, or 8% of a shift of 0.5 eV. In five defects' cells, a cutoff of 600 eV or four k-points moved r²SCAN's shifts by at most 0.01 eV, or 2% of their mean size. Between gases, such shifts were within about 5% of those of PySCF with all electrons, though each metal had only two or three gases. No larger cell was tried, and no second code has repeated a film.", "lab_check": "Against hydroxyls' measured O 1s shifts in eight crystalline hydroxides and oxyhydroxides, r²SCAN's were 14% (0.16 eV) off on average, mostly too small, which passes our bar of 25%. LAK's and HSE06's were 12% off. In amorphous InGaZnO₄, ZnGa₂O₄ and ZnAl₂O₄, seven separations of O 1s from a metal's line, less the same in that metal's own oxide, were 92% (0.23 eV) off in r²SCAN, which misses that bar, though the sources themselves scatter by 0.1 to 0.3 eV. The shifts of metal–metal bonds in GaSe and InSe had the right sign and were 33% too small, but are too few for a test. No shift at a vacancy or a hydride was checked.", "series": "XPS shifts: added H atoms in amorphous Ga₂O₃", "cell": {"name": "cell 1, site 178", "atoms_with_no_defect": "Ga72 O108", "side_Å": 12.95, "film's_density_g/cm³": 5.26}, "charge": "+1", "hydrogen_is": "a hydroxyl", "atoms_within_4_Å_of_the_defect_or_described_below,_by_their_numbers_in_this_cell,_xyz_in_Å": "H 180: 0.00 0.00 0.00; O 94: -0.76 -0.49 0.36; O 122: 2.09 -0.17 0.66; Ga 58: -2.07 0.81 1.15; Ga 6: -2.03 -1.06 -1.17; Ga 26: 1.24 -1.73 1.52; O 141: -0.41 1.61 -2.15; O 102: 1.63 -0.79 -2.03; O 95: -0.80 -2.43 -1.66; O 178: -3.02 0.34 -0.43; O 116: -1.62 2.55 0.65; Ga 13: 3.04 -0.11 -0.96; O 114: -1.38 0.55 2.94; O 148: 1.48 -2.95 0.03; Ga 12: 1.05 -2.60 -1.75; O 127: 1.26 -0.58 3.05; Ga 24: 2.43 0.81 2.30; O 153: 2.62 1.76 -1.60; Ga 17: -1.61 2.97 -1.26; Ga 23: 1.30 2.11 -2.82; Ga 0: -1.02 0.61 -3.60; O 137: -2.41 -0.50 -2.99; O 157: -3.02 -2.50 -0.48; O 123: 1.23 2.03 3.19", "atoms": [{"line": "O 1s of atom 94", "is": "a hydroxyl's O", "neighbours_(and_how_many_O_each_metal_has)": "Ga at 2.01 Å (5 O), Ga at 2.07 Å (5 O); H at 0.974 Å", "from_the_defect_Å": 0.97, "in_the_perfect_film": "Ga at 1.90 Å (5 O), Ga at 1.93 Å (5 O), Ga at 2.00 Å (5 O)", "moved_from_there_Å": 0.31, "initial-state_shift_in_r²SCAN_eV": 0.77, "of_which_the_change_from_the_perfect_film_eV": 0.98, "shift_with_the_hole_eV": {"r²SCAN": 1.18, "LAK": 1.3, "HSE06": 1.19}}, {"line": "Ga 2p of atom 6", "is": "the most changed metal within 4 Å", "neighbours": "O at 1.86, 1.88, 1.91, 1.94 and 2.07 Å; nearest metal Ga at 2.80 Å", "from_the_defect_Å": 2.57, "in_the_perfect_film": "O at 1.85, 1.88, 1.90, 2.00 and 2.02 Å; nearest metal Ga at 2.77 Å", "moved_from_there_Å": 0.15, "initial-state_shift_in_r²SCAN_eV": 0.1, "of_which_the_change_from_the_perfect_film_eV": 0.21, "shift_with_the_hole_eV": {"r²SCAN": 0.14, "LAK": 0.16, "HSE06": 0.13}}], "other_atoms_within_4_Å": {"columns": "the atom (and its neighbours), its distance from the defect in Å, its initial-state shift in r²SCAN, and the change in that from the perfect film, in eV", "rows": ["O 122 (Ga3) 2.20 -0.23 0.10", "Ga 58 (5 O) 2.50 0.05 0.16", "Ga 26 (5 O) 2.62 0.10 -0.07", "O 141 (Ga3) 2.71 0.71 0.07", "O 102 (Ga3) 2.72 0.03 0.08", "O 95 (Ga3) 3.05 -0.03 0.04", "O 178 (Ga3) 3.07 -0.06 0.08", "O 116 (Ga3) 3.09 -0.02 0.08", "Ga 13 (5 O) 3.19 0.20 0.08", "O 114 (Ga3) 3.29 -0.08 0.03", "O 148 (Ga3) 3.30 0.07 -0.02", "Ga 12 (5 O) 3.31 0.01 -0.01", "O 127 (Ga3, was Ga4) 3.35 -0.16 -0.11", "Ga 24 (5 O) 3.44 -0.08 0.10", "O 153 (Ga3) 3.53 0.40 0.02", "Ga 17 (5 O) 3.60 -0.04 -0.02", "Ga 23 (4 O) 3.76 0.31 0.00", "Ga 0 (4 O) 3.79 0.34 0.07", "O 137 (Ga3) 3.87 0.52 0.19", "O 157 (Ga3) 3.95 -0.01 0.19", "O 123 (Ga3) 3.97 0.31 -0.05"]}, "initial-state_shifts_in_r²SCAN_of_the_cell's_107_O_other_than_a_hydroxyl's": {"mean_change_from_the_perfect_film_of_the_13_within_4_Å_eV": 0.05, "greatest_eV": {"here": 0.73, "at_the_same_sites_in_the_perfect_film": 0.75}, "number_over_+0.8_eV": {"here": 0, "at_the_same_sites_in_the_perfect_film": 0}}, "rough_addition_to_the_shifts_beside_the_defect_if_it_were_alone,_with_no_background_or_free_carriers,_as_a_point_charge_in_the_film's_calculated_static_permittivity_eV": 0.23, "mean_seconds_for_one_hole_on_16_vCPUs,_with_the_last_two_starting_from_r²SCAN's_orbitals": {"the start in PBEsol": 296, "r²SCAN": 352, "LAK": 388, "HSE06": 2288}, "run_times": ["r²SCAN ground state, with core levels and field gradients, in VASP, 2 runs (180 to 181 atoms): 409 to 492 s each on 16 vCPUs (AMD EPYC).", "single points with a core hole in r²SCAN, then LAK, then HSE06, in VASP, 2 runs (181 atoms): 2,891 to 3,761 s each on 16 vCPUs (Intel Xeon).", "LAK ground state, with core levels and field gradients, in VASP (181 atoms): 771 s on 16 vCPUs (AMD EPYC).", "HSE06 ground state, with core levels and field gradients, in VASP (181 atoms): 2,728 s on 16 vCPUs (Intel Xeon)."]}